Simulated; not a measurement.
{"formula": "Cd4SeS3", "space_group": "Pmn2_1", "property": "point defect", "of": {"defect": "Se on Cd's site", "site": ["Cd", "4b", 0.2439, 0.6624, 0.9828]}, "method": {"name": "r²SCAN+rVV10 supercell at one k-point, searched from several starting structures in PBEsol, corrected for its size, and set against HSE06's band edges", "program": "VASP 6.6.1, with our DFT code for the band edges and the permittivity, and pydefect 0.10.1 for the correction"}, "notes": ["Charges from +4 to −2 were calculated, in a supercell of 48 atoms whose images lie 9.9 Å apart. There, at one mean-value k-point, away from Γ, VASP relaxed 29 defect structures with PBEsol, and then, with r²SCAN+rVV10, the best at each charge that the defect held. A relaxation stops, often at its first step in the second functional, once it is predicted to gain under 4 meV more in the first or 8 meV in the second, and that gain is counted. One that runs out of steps may have up to 50 meV left. The size correction (after Kumagai and Oba) uses a static permittivity of 8.8 to 9.4 by axis. Of three sites it is on the one that is lowest at a charge of +4, by 0.04 and 0.11 eV in PBEsol. Its other charges were started only there, and on another site its levels may differ.", "The remaining notes are on the crystal's structure and ground state.", "The gap in r²SCAN+rVV10 is typically 20 to 30% too narrow, by our tests."], "caution": "Some of these results are doubtful; see the notes after them.", "values": {"host_band_gap_eV": 2.04, "stable_charges": [2, 1, 0, -2], "further_charges_may_be_stable": true, "transition_levels": [{"charges": "+2/+1", "above_valence_band_eV": 0.3, "below_conduction_band_eV": 1.75}, {"charges": "+1/0", "above_valence_band_eV": 0.68, "below_conduction_band_eV": 1.37}, {"charges": "0/-2", "above_valence_band_eV": 1.81, "below_conduction_band_eV": 0.23}], "formation_energy_with_fermi_level_at_valence_band_top_eV": {"+2": 0.75, "+1": 1.05, "0": 1.73, "-1": 3.56, "-2": 5.35}, "formation_energy_with_fermi_level_in_mid_gap_eV": 1.73, "growth_for_these_energies": {"favours_the_defect": "most", "chemical_potentials_from_elements_at_0_K_eV": {"Se": 0.0, "Cd": -1.45}, "in_equilibrium_with": ["elemental Se", "solid CdSe from the Materials Project"]}, "opposite_growth": {"chemical_potentials_from_elements_at_0_K_eV": {"Se": -1.45, "Cd": 0.0}, "in_equilibrium_with": ["elemental Cd", "solid CdSe from the Materials Project"], "adds_to_formation_energy_eV": 2.9}, "unpaired_electrons": {"+2": 0, "+1": 1, "0": 0, "-2": 0}, "capture_of_a_carrier": {"charge_before": 1, "captures": "electron", "zero_phonon_line_eV": 1.37, "relaxation_energy_eV": 0.54, "mean_phonon_energy_meV": 22, "huang_rhys_factor": 24.9, "classical_barrier_to_nonradiative_capture_eV": 0.32, "emission_peak_if_radiative_eV": 0.83, "emission_width_at_300_K_eV": 0.4}}, "structure": {"cell": {"a": 8.371, "b": 7.25, "c": 6.812}, "sites": [["Cd", "2a", 0, 0.163, 0], ["Cd", "2a", 0, 0.8217, 0.4838], ["Cd", "4b", 0.2439, 0.6624, 0.9828], ["Se", "2a", 0, 0.1649, 0.6116], ["S", "2a", 0, 0.8295, 0.1113], ["S", "4b", 0.2491, 0.3342, 0.1104]], "relaxed_in": "r²SCAN+rVV10", "starting_structure": "a calculated one from the Alexandria database"}, "ground_state": {"method": "r²SCAN+rVV10", "program": "our DFT code", "energy_above_hull_meV_per_atom": 2, "magnetic_order": "none"}, "notes_on_the_results": {"notes": ["Aligned by the mean electrostatic potential, HSE06's valence-band top lies 0.34 eV below r²SCAN+rVV10's, and its conduction-band bottom 0.26 eV above r²SCAN+rVV10's, whose gap is 1.45 eV with the supercell's settings. Unless it is said below, a deep level stays put while those edges move, so its depth changes by that edge's shift.", "The level (0/−2) takes more than one electron at once, but there the charge −1 lies 0.02 eV higher, so near that a negative U isn't shown.", "At a charge of +2, it has 3 S at 2.40 to 2.54 Å and 1 Se at 2.52 Å, where Cd had 3 S at 2.53 Å and 1 Se at 2.63 Å. At a charge of +1, with one unpaired electron and 82% of the atoms' spin on two Se, it has 3 S at 2.41 to 2.47 Å and 1 Se at 3.03 Å, where Cd had 3 S at 2.53 Å and 1 Se at 2.63 Å, and lies 0.5 Å off the site. At a charge of 0, it has 3 S at 2.42 to 2.48 Å, where Cd had 3 S at 2.53 Å and 1 Se at 2.63 Å (of which 1 Se is now 3.40 Å away), and lies 0.9 Å off the site. At a charge of −2, it has 2 S at 2.42 to 2.76 Å and 2 Cd at 2.77 to 2.81 Å, where Cd had 3 S at 2.53 Å and 1 Se at 2.63 Å (of which 1 Se is now 3.50 Å away and 1 S is now 3.68 Å away), and lies 1.7 Å off the site, and one S atom has moved 1.2 Å away from the defect's site.", "These energies put the crystal 2 meV per atom above its competing phases of other formulas, which is within the functional's error, so it is taken as level with them, which narrows the chemical potentials' range or fixes them.", "At a charge of +1 the defect can capture an electron from the conduction-band bottom, which frees 1.37 eV. The atoms then move, by 4.6 amu^½ Å in mass-weighted distance, and give 0.54 eV to phonons, so the emission peaks at 0.83 eV. Of that relaxation, 0.11 eV is the correction for the cell's size, mostly for the ions' polarisation beyond it. The motion and its forces are only those within the cell. By the forces that set off that motion, the phonons' mean energy is 22 meV, and so the Huang–Rhys factor is 25. That makes the band 0.25 eV wide at half its height in the cold, and 0.40 eV at 300 K. The two states' parabolas cross 0.32 eV up, which is the classical barrier to capture without light. Any error in HSE06's gap passes into these energies. Stiff modes rule the phonons' mean energy, so the Huang–Rhys factor is a lower bound. In our tests in GaN, this method's emission peaks were 0.15 to 0.9 eV too low.", "That near the valence-band top, and at so high a charge, (+2/+1) may not lie in the gap at all, given the error of the correction for the cell's size. That near the conduction-band bottom, and at so high a charge, (0/−2) may not lie in the gap at all, given the error of the correction for the cell's size.", "The level (+2/+1) lies inside r²SCAN's own valence band, and would leave the gap if it moved with that edge to HSE06's. The level (0/−2) lies inside r²SCAN's own conduction band, and would leave the gap if it moved with that edge to HSE06's. Only the nearest neighbours are listed, so longer bonds may be left out."], "on_the_method": {"known_error": "This sort of defect wasn't checked systematically, but donors' levels deeper than 0.1 eV were 0.4 eV from measured ones on average, and anion vacancies' 0.6 eV; formation energies were 0.5 eV off for Schottky and Frenkel pairs, nearly all in halides, and a like calculation of neutral oxygen vacancies was 0.8 eV off."}}, "run_times": {"this_property": ["Our DFT code, r²SCAN single point, 2 runs (16 atoms): 15 s (24 k-points) and 40 s (96 k-points) on 4 vCPUs (AMD EPYC).", "Our DFT code, r²SCAN single point with band energies (16 atoms, 24 k-points, bands at 72 k-points): 18 s on 16 vCPUs (AMD EPYC).", "Our DFT code, r²SCAN single point with band energies (16 atoms, 24 k-points, bands at 5 k-points): 21 s on 4 vCPUs (AMD EPYC).", "Our DFT code, HSE06 single point (16 atoms, 36 k-points): 2.8 min on 16 vCPUs (AMD EPYC).", "Our DFT code, r²SCAN single point with band energies (16 atoms, 54 k-points, bands at 4 k-points): 33 s on 4 vCPUs (Intel Xeon Platinum 8259CL).", "Our DFT code, r²SCAN DFPT Γ-point phonons, permittivity and Born charges with their ground state (16 atoms, 36 k-points, 100-point k-mesh for the density and further k-points of its own for the field's response): 7.2 min on 4 vCPUs (Intel Xeon 6975P-C).", "pydefect, finite-size charge corrections, 28 runs: 2 to 5 s each on 4 vCPUs, summing to 63 s.", "Its runs, timed or not, include those on the perfect crystal, and any on an element, but not those behind its hull of competing phases."]}}